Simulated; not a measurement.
{"formula": "LiBaAuSe2", "space_group": "Cmme", "property": "effective masses", "method": {"name": "r²SCAN+rVV10 without spin–orbit coupling or phonons, as the bare bands' conductivity masses, averaged over each edge's carriers at 300 K", "program": "The DFT code and BoltzTraP2 26.3.1", "known_error": "In our tests against HSE06 with spin–orbit coupling, r²SCAN's mean masses were 8% off for the electrons of 12 semiconductors and 13% off for the holes of nine, which were mostly too light."}, "notes": ["A carrier's mass is the harmonic mean over directions.", "The distance to the next band is the least at one k-point, among the states within 0.1 eV of the edge.", "Spin–orbit coupling on its heavy atoms can change the masses markedly.", "Coordinates of k are in the reciprocal axes of the conventional cell.", "The remaining notes are on the crystal's structure and ground state.", "The gap in r²SCAN+rVV10 is typically 20 to 30% too narrow, by our tests.", "With spin–orbit coupling a gap in r²SCAN+rVV10 is usually too narrow, so it needn't be nearer the real one than the gap without."], "structure": {"cell": {"a": 6.058, "b": 14.139, "c": 5.786}, "sites": [["Li", "4a", 0.25, 0, 0], ["Ba", "4g", 0, 0.25, 0.2697], ["Au", "4d", 0, 0, 0.5], ["Se", "8m", 0, 0.1279, 0.7803]], "relaxed_in": "r²SCAN+rVV10", "starting_structure": "a calculated one from the Alexandria database"}, "values": {"electron_mass_mₑ": 0.33, "electron_masses_by_direction_mₑ": {"along a": 0.22, "along c": 0.29, "along b": 0.85}, "electron_density_of_states_mass_mₑ": 0.38, "effective_density_of_conduction_states_at_300_K_per_cm3": 5.9e+18, "conduction_bottom_at": "zone-boundary point k = (0, 1, 0)", "distance_to_the_next_conduction_band_eV": 0.35, "hole_mass_mₑ": 0.53, "hole_masses_by_direction_mₑ": {"along a": 0.27, "along b": 0.55, "along c": 7.5}, "hole_density_of_states_mass_mₑ": 1.1, "effective_density_of_valence_states_at_300_K_per_cm3": 2.8e+19, "valence_top_at": "zone-boundary point k = (0, 0, 0.5)", "distance_to_the_next_valence_band_eV": 0.7}, "ground_state": {"method": "r²SCAN+rVV10", "program": "dft", "energy_above_hull_meV_per_atom": 37, "magnetic_order": "none"}, "run_times": {"this_property": ["r²SCAN+rVV10 single point with band energies, 2 runs (10 atoms, 36 k-points): 4 s (bands at 1 k-point) and 16 s (bands at 42 k-points) on 4 vCPUs.", "r²SCAN+rVV10 single point with band energies, 5 runs (10 atoms, 36 k-points): from 6 s (bands at 187 k-points) to 19 s (bands at 252 k-points) on 16 vCPUs, summing to 70 s.", "BoltzTraP2, band interpolation and Boltzmann transport (10 atoms, 3 bands, 703 irreducible k-points): 15 s on 4 vCPUs (Intel Xeon).", "Together these used 21 vCPU-minutes."]}}